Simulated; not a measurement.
{"formula": "La2ZnMnO6", "space_group": "P2_1/c", "property": "band gap", "method": {"name": "HSE06, without phonons or spin–orbit coupling", "program": "dft", "known_error": "In our tests on 44 magnetic insulators of 3d metals, HSE06 missed the measured gap, mostly an edge of absorption, by 0.7 eV on average, and was usually too wide."}, "notes": ["Whether the gap is direct is judged in the zone of the magnetic cell, which is twice as large as the crystal's primitive cell and folds its bands.", "Excitations within a partly filled d shell can absorb light far below this gap.", "The remaining notes are on the crystal's structure and ground state.", "r²SCAN+U can choose the wrong magnetic order, or give one to a crystal that really has none."], "values": {"band_gap_eV": 3.48, "gap_type": "indirect", "least_direct_gap_eV": 3.56, "sizes_of_the_largest_moments_within_atomic_spheres_μB": {"Mn": 2.63}}, "structure": {"cell": {"a": 5.529, "b": 5.511, "c": 9.534, "beta": 125.23}, "sites": [["La", "4e", 0.2557, 0.0271, 0.7499], ["Zn", "2a", 0, 0, 0], ["Mn", "2d", 0.5, 0, 0.5], ["O", "4e", 0.1892, 0.0113, 0.2607], ["O", "4e", 0.2712, 0.7121, 0.038], ["O", "4e", 0.3288, 0.2305, 0.0388]], "relaxed_in": "r²SCAN+U (U = 1.7 eV on Mn)", "starting_structure": "a guess, made by putting other elements into another crystal's structure, and relaxing or resizing it with learned potentials"}, "ground_state": {"method": "r²SCAN+U", "program": "dft", "energy_above_hull_meV_per_atom": 0, "band_gap_eV": 2.38, "magnetic_order": "antiferromagnetic"}, "run_times": {"this_property": ["HSE06 single point with band energies (40 atoms, 16 k-points, bands at 5 k-points, spin-polarised): 99 s on 32 vCPUs (AMD EPYC)."]}}